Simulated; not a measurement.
{"formula": "Na6HF5", "space_group": "C2/m", "property": "effective masses", "method": {"name": "r²SCAN without spin–orbit coupling or phonons, as the bare bands' conductivity masses, averaged over each edge's carriers at 300 K", "program": "The DFT code and BoltzTraP2 26.3.1", "known_error": "We have no test on bands as narrow as its holes', whose masses depend strongly on the functional, and whose real carriers often hop as small polarons, while in our tests the electrons' masses of 12 semiconductors were 8% off HSE06's."}, "notes": ["A carrier's mass is the harmonic mean over directions.", "The distance to the next band is the least at one k-point, among the states within 0.1 eV of the edge.", "Coordinates of k are in the reciprocal axes of the conventional cell.", "The remaining notes are on the crystal's structure and ground state.", "The gap in r²SCAN is typically 20 to 30% too narrow, by our tests."], "values": {"electron_mass_mₑ": 1.8, "electron_masses_by_direction_mₑ": {"along a": 1.2, "along b": 1.3, "normal to the ab plane": 14}, "electron_density_of_states_mass_mₑ": 2.4, "effective_density_of_conduction_states_at_300_K_per_cm3": 9.5e+19, "conduction_bottom_at": "zone-boundary point k = (0, 0, 0.5)", "distance_to_the_next_conduction_band_eV": 1.67, "hole_mass_mₑ": 9.8, "hole_masses_by_direction_mₑ": {"at 6° from [101]": 7.5, "along b": 11, "at 6° from [10−1]": 13}, "hole_density_of_states_mass_mₑ": 12, "effective_density_of_valence_states_at_300_K_per_cm3": 1e+21, "valence_top_at": "zone-boundary point k = (0, 1, 0.5)", "distance_to_the_next_valence_band_eV": 2.46}, "structure": {"cell": {"a": 5.659, "b": 9.801, "c": 5.659, "beta": 109.49}, "sites": [["Na", "4i", 0.2527, 0, 0.7472], ["Na", "8j", 0.2478, 0.3316, 0.7488], ["H", "2a", 0, 0, 0], ["F", "2d", 0, 0.5, 0.5], ["F", "4g", 0, 0.3334, 0], ["F", "4h", 0, 0.1669, 0.5]], "relaxed_in": "r²SCAN", "starting_structure": "a calculated one from the Alexandria database"}, "ground_state": {"method": "r²SCAN", "program": "dft", "energy_above_hull_meV_per_atom": 3, "magnetic_order": "none"}, "run_times": {"this_property": ["r²SCAN single point with band energies (12 atoms, 4×4×4 k-mesh, bands at 109 k-points): 21 s on 4 vCPUs (Intel Xeon).", "r²SCAN single point with band energies, 4 runs (12 atoms, 4×4×4 k-mesh): from 5 s (bands at 249 k-points) to 11 s (bands at 320 k-points) on 16 vCPUs (AMD EPYC), summing to 31 s.", "BoltzTraP2, band interpolation and Boltzmann transport (12 atoms, 2 bands, 615 irreducible k-points): 7 s on 4 vCPUs (Intel Xeon).", "Together these used 10 vCPU-minutes."]}}